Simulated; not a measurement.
{"formula": "Sr3Ag2Zn4", "space_group": "C2/m", "property": "plasma frequency and Fermi velocity", "method": {"name": "r²SCAN", "program": "The DFT code and BoltzTraP2 26.3.1", "known_error": "In our tests on 28 metals, its plasma frequencies missed the measured ones by 13% in the median and were mostly too high, most of all in the magnets Fe and FeSn, at 1.7 and 2.6 times the measured."}, "notes": ["BoltzTraP2 interpolated the bands from 5612 irreducible k-points. The sums over the Fermi surface are at 300 K, without spin–orbit coupling. The plasma frequency is Drude's, unscreened. All electrons are taken to have one mean free path λ, which isn't calculated. Correlations that make electrons heavier are left out."], "values": {"plasma_frequency_eV": 4.65, "rms_fermi_velocity_1e5_m_per_s": 5.71, "resistivity_times_mean_free_path_1e-16_ohm_m2": 14.5, "lowest_plasma_frequency_eV": 3.81, "highest_plasma_frequency_eV": 5.22, "resistivity_times_mean_free_path_along_best_axis_1e-16_ohm_m2": 11.4, "resistivity_times_mean_free_path_along_worst_axis_1e-16_ohm_m2": 21.0}, "structure": {"cell": {"a": 11.708, "b": 4.535, "c": 8.972, "beta": 103.68}, "sites": [["Sr", "2a", 0, 0, 0], ["Sr", "4i", 0.3309, 0, 0.3338], ["Ag", "4i", 0.3894, 0, 0.7246], ["Zn", "4i", 0.0506, 0, 0.3894], ["Zn", "4i", 0.2739, 0, 0.9475]], "relaxed_in": "r²SCAN", "starting_structure": "a calculated one from the Alexandria database"}, "ground_state": {"method": "r²SCAN", "program": "dft", "energy_above_hull_meV_per_atom": 14, "magnetic_order": "none"}, "notes_on_the_results": {"notes": ["The plasma frequency is 5.22 eV along b, 4.82 at 11° from c and 3.81 at 11° from the normal to the bc plane, with a root mean square of 4.65. On their own k-mesh, these sums have 0.65 states per eV and atom at the Fermi level.", "The resistivity times λ is 11.4 × 10⁻¹⁶ Ω m² along b, 14.0 at 11° from c and 21.0 at 11° from the normal to the bc plane, with a harmonic mean of 14.5."]}, "run_times": {"this_property": ["r²SCAN single point with band energies, 13 runs (9 atoms, 200 k-points): from 10 s (bands at 88 k-points) to 41 s (bands at 1,403 k-points) on 16 vCPUs (AMD EPYC), summing to 6.0 min.", "BoltzTraP2, band interpolation and Boltzmann transport, 4 runs (9 atoms, 8 bands): from 6 s (88 irreducible k-points) to 28 s (1,990 irreducible k-points) on 4 vCPUs (AMD EPYC), summing to 51 s.", "BoltzTraP2, band interpolation and Boltzmann transport (9 atoms, 8 bands, 5,612 irreducible k-points): 93 s on 32 vCPUs (AMD EPYC).", "Together these used 2.5 vCPU-hours."]}}